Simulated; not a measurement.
{"formula": "Ag6HfF12", "space_group": "R-3", "property": "magnetic ground state among collinear orders", "method": {"name": "r²SCAN", "program": "dft", "known_error": "On oxides and halides that come out as metals without a U in our tests, it told rightly whether a magnet has a net moment or is an antiferromagnet in 25 of 44, and gave moments to 32 of 38 that have no magnetic order. Its competing phases and elements may have used one too. Put on one zero, their energies agreed within 0.13 meV per atom in nine of ten, but about one magnetic run in fifty ended in another state."}, "notes": ["The moments are spins alone, and a site's is that within a sphere whose radius is about 0.4 of its atom's shortest bond.", "A label such as F1 counts that element's sites, in the structure's order.", "The values with spin–orbit coupling rest on a further run, with no atom moved and the spins started along c. All the others leave it out.", "Without a U, r²SCAN can turn an insulating oxide or halide with moments into a metal.", "r²SCAN can give a metal moments that are too large, or that the real one lacks, and can choose the wrong order."], "caution": "Some of these results are doubtful; see the notes after them.", "structure": {"cell": {"a": 10.19, "c": 9.684}, "sites": [["Ag", "18f", 0.0374, 0.2461, 0.6449], ["Hf", "3a", 0, 0, 0], ["F", "18f", 0.0172, 0.2312, 0.3974], ["F", "18f", 0.049, 0.1815, 0.8838]], "relaxed_in": "r²SCAN", "starting_structure": "a calculated one from the Alexandria database"}, "values": {"magnetic_order": "ferromagnetic", "kind_of_order_is_decided_in_this_method": true, "net_moment_μB_per_formula_unit": 2.0, "magnetisation_T": 0.08, "site_moments_μB": {"Ag": 0.22, "F1": 0.09}, "spin_polarisation_at_fermi_level_percent": -100, "whole_band_gap_of_the_insulating_spin_eV": 2.28, "with_spin_orbit": {"sizes_of_spin_moments_μB": {"Ag": 0.21}, "net_spin_moment_μB_per_formula_unit": 1.94}, "without_it_on_the_same_k_points": {"sizes_of_spin_moments_μB": {"Ag": 0.22}, "net_spin_moment_μB_per_formula_unit": 2.0}, "list_of_orders": [{"order": "parallel spins", "energy_meV_per_magnetic_atom": 0}, {"order": "spins opposed in 2/3 of the Ag–Ag pairs at 3.65 Å and all at 3.77 Å", "energy_meV_per_magnetic_atom": 4.8}, {"order": "spins opposed in 2/3 of the Ag–Ag pairs at 3.65 Å and 2/3 at 3.77 Å", "energy_meV_per_magnetic_atom": 6.1}, {"order": "no moments", "energy_meV_per_magnetic_atom": 22}]}, "ground_state": {"method": "r²SCAN", "program": "dft", "energy_above_hull_meV_per_atom": 28}, "notes_on_the_results": {"notes": ["By their coarse meshes of k-points, the list's energies can be several meV off.", "The polarisation is averaged over about 0.1 eV, and is negative since it favours the minority spin.", "This is the lowest state found from nine collinear starts. The list's distances and energies, per Ag, are from rougher runs with fewer k-points, on the structure relaxed from parallel spins. With the full k-points, and relaxed only where that promised a gain, the best other state lies 4.8 meV per Ag higher.", "The ground state's Fermi level lies about 0.3 eV below a gap of about 1.7 eV, with 2 holes between them for every 19 atoms. It is a half-metal, with its gap in the majority spin."]}}